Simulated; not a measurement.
{"formula": "CrF2", "space_group": "P2_1/c", "property": "vacancy", "of": {"defect": "F vacancy", "charge": 0}, "method": {"name": "r²SCAN+U (U = 1 eV on Cr) supercell, relaxed in a fixed cell", "program": "dft", "known_error": ""}, "notes": ["It is in a ferromagnetic supercell of 72 atoms that repeats every 10.6 Å.", "With a U, the energy of elemental F has a shift that is fitted to measured formation enthalpies.", "In the compound the chemical potential of F is at most its element's, and wherever it is lower, the vacancy costs less by as much.", "Only the neutral defect was calculated, though in a crystal with a gap a charged one may cost less.", "The remaining notes are on the crystal's structure and ground state.", "In our tests on five chlorides and bromides, the gap in r²SCAN with a U was up to 1.5 eV too narrow. We have tested no fluoride, whose gap may be several eV too narrow.", "r²SCAN+U can choose the wrong magnetic order, or give one to a crystal that really has none."], "caution": "The crystal's structure or ground state is in some doubt; see the notes after the results.", "structure": {"cell": {"a": 3.57, "b": 4.679, "c": 5.533, "beta": 122.04}, "sites": [["Cr", "2a", 0, 0, 0], ["F", "4e", 0.2473, 0.1969, 0.7949]], "relaxed_in": "r²SCAN+U (U = 1 eV on Cr)", "starting_structure": "a measured one from the Crystallography Open Database"}, "values": {"formation_energy_with_its_atom_put_in_its_element_eV": 5.72, "element_as": "F₂'s fitted energy", "change_of_net_moment_muB": 1.0}, "ground_state": {"method": "r²SCAN+U", "program": "dft", "energy_above_hull_meV_per_atom": 14, "magnetic_order": "ferromagnetic"}, "notes_on_the_results": {"notes": ["Relaxing moves the nearest atoms: 2 Cr by 0.16 Å inwards.", "The crystal's gap in r²SCAN+U is 1.97 eV, and the vacancy leaves no level deep in it, and no free electrons or holes. Its empty levels lie down to about 0.2 eV under the conduction band, and its filled levels lie up to about 0.3 eV above the valence band, so any electrons that it frees lie there or lower.", "Taken as a simple anion's, the vacancy frees one electron. A U can hold it on single atoms, so relaxations were started with it on chosen atoms, and with none chosen. In the lowest, it goes mainly to 2 Cr at 2.0 Å from the empty site. The moment within those atoms' spheres is 3.2 μB, against 3.1 in the crystal. Every start ended in that state. Other placements may be lower.", "A learned potential (PET-OMat) gave DFT its first guess, and found no other low minimum by pushing the atoms around this vacancy.", "The remaining notes are on the crystal's structure and ground state.", "The lowest calculated mixture of competing phases rests on the fitted energy of Cr, with which that metal's compounds are usually off by 0.1 eV for each of its atoms, and seldom by over 0.3. Alloys and other metal-rich compounds of Cr are left out in r²SCAN+U, and one of them might lower the mixture."]}, "run_times": {"this_property": ["The learned potential PET-OMat, relaxations of a supercell with a vacancy (71 atoms, 1 defect position): 75 s on 16 vCPUs (AMD EPYC).", "r²SCAN+U relaxation in a fixed cell, 4 runs (9 k-points, spin-polarised): from 69 s (72 atoms, 4 steps) to 1.9 min (71 atoms, 5 steps) on 16 vCPUs (AMD EPYC), summing to 6.3 min.", "r²SCAN+U single point, 2 runs (6 atoms, spin-polarised): 8 s (108 k-points) and 8 s (192 k-points) on 4 vCPUs (AMD EPYC).", "r²SCAN+U single point (71 atoms, 16 k-points, spin-polarised): 88 s on 16 vCPUs (AMD EPYC).", "Together these used 2.4 vCPU-hours.", "Its runs, timed or not, include those on the perfect crystal, but not any shared ones behind its element's energy."]}}